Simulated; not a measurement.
{"formula": "Cs2PaPu2Se6", "space_group": "C2/m", "property": "refractive index and optical absorption", "method": {"name": "r²SCAN+rVV10 by independent particles, moved to HSE06's gap, without excitons, local fields, phonons or spin–orbit coupling", "program": "dft", "known_error": "We have no test on magnets, and in our tests on 54 other crystals with direct gaps over 1.2 eV, it missed the refractive index measured below the gap by 3% on average."}, "notes": ["Spin–orbit coupling, which is left out, splits a partly filled f shell, and may change the gap and this spectrum markedly.", "The onsets share the error of HSE06's gap. We have no test on such magnets, and in our tests on four magnetic dioxides of actinides HSE06 missed the measured gap by 0.3 eV on average.", "The remaining notes are on the crystal's structure and ground state.", "Few compounds of Pa have been made, so a missing competing phase is likelier than usual.", "A partly filled 5f shell has several states in r²SCAN, and a calculation can end in one that is up to 0.1 eV per atom above the lowest, with another gap and another ranking of the magnetic orders.", "The ground state's moments on protactinium and plutonium are the spins alone, without the orbital moments that spin–orbit coupling brings. The real moments on protactinium and plutonium, and their order, may be quite different, or they may vanish.", "r²SCAN puts the filled 5f levels of protactinium and plutonium too high and the empty ones too low, so the real gap may be much wider than r²SCAN's.", "r²SCAN+rVV10 can choose the wrong magnetic order, or give one to a crystal that really has none."], "caution": "Some of these results are doubtful; see the notes after them.", "values": {"refractive_index_at_long_wavelengths": 2.15, "electronic_permittivity": 4.62, "refractive_index_at_589_nm": 2.35, "refractive_index_at_589_nm_by_polarisation": {"nearly perpendicular to the ab plane": 2.07, "along b": 2.34, "at 3° from a": 2.61}, "birefringence_at_long_wavelengths": 0.228, "birefringence_at_589_nm": 0.546, "abbe_number": null, "onset_of_direct_absorption_at_1_per_μm_eV": 2.22, "onset_above_band_gap_eV": 0.0, "onset_of_direct_absorption_at_10_per_μm_eV": 2.23, "direct_absorption_at_589_nm_per_μm": 0, "efficiency_of_an_ideal_solar_cell_0.5_μm_thick_by_direct_absorption_percent": 10.9}, "structure": {"cell": {"a": 7.412, "b": 12.733, "c": 8.799, "beta": 106.48}, "sites": [["Cs", "4g", 0, 0.1688, 0], ["Pa", "2c", 0, 0, 0.5], ["Pu", "4h", 0, 0.3337, 0.5], ["Se", "4i", 0.2632, 0, 0.3154], ["Se", "8j", 0.2259, 0.1634, 0.6851]], "relaxed_in": "r²SCAN+rVV10", "starting_structure": "a calculated one from the Alexandria database"}, "ground_state": {"method": "r²SCAN+rVV10", "program": "dft", "energy_above_hull_meV_per_atom": 10, "magnetic_order": "antiferromagnetic"}, "notes_on_the_results": {"notes": ["Every transition is moved up by 2.02 eV, which makes the least direct gap 2.22 eV, as in HSE06. That is also its band gap.", "The transition across r²SCAN+rVV10's least direct gap is forbidden or nearly so: its Kane energy 2|p|²/m is under 0.01 eV. No transition at that point up to 3.0 eV higher has a mean Kane energy of 1 eV. But absorption is strong just above that gap, so the transition across the least direct gap doesn't describe the edge.", "Some polarisation reaches 1 per μm at 2.22 eV, but from 2.56 to 2.93 eV none does, and only at 3.17 eV do they all. The first polarisation lies at 4° from a and the last at 28° from c, 75° apart. In between, the strongest absorption falls back to 0.00 per μm, at 2.70 eV.", "Up to 9 eV, the mean ε₂, smoothed by 0.1 eV, has peaks of 0.63 at 3.2 eV, 3.6 at 4.6 eV and 5.1 at 6.3 eV.", "The mean index doesn't rise from 656 nm to 486, where it is 2.26 and 2.16, so it has no Abbe number.", "Sunlight (AM1.5G) offers 10.2 mA/cm² above the band gap of 2.22 eV, of which a film 500 nm thick on a mirror, with no reflection at its front, absorbs 6.2. With only the radiative loss of a perfect absorber with that gap, a film's efficiency would be 10.9%. That is as uncertain as the absorption near the edge.", "The shift exceeds the gap that it corrects, so the strength of the absorption near the edge is uncertain. Where that absorption is strong, the index is uncertain too, even at long wavelengths. In a magnet one shift for all transitions is crude, and those within an ion's own shell, which colour many such crystals, are missing. With Pa and Pu, spin–orbit coupling could lower the edge by anything from almost nothing to about 1.2 eV, and no value from this spectrum is corrected for that. If p, d or f levels of Pa and Pu form a band edge, spin–orbit coupling mixes them, which can brighten a weak or forbidden transition, though not one that parity forbids, and can shrink the spread between polarisations. r²SCAN+rVV10 misplaces the f levels of Pa and Pu, so the transitions from or to them are unreliable.", "A weaker band lies below the main absorption, and the onset at 1 per μm may be either's.", "The remaining notes are on the crystal's structure and ground state.", "The ground state's band edges weren't searched for again with spin–orbit coupling, so its gap with that may be too wide."]}, "run_times": {"this_property": ["HSE06 single point with band energies, 2 runs (22 atoms, 12 k-points, bands at 4 k-points, spin-polarised): 21 to 40 min each on 32 vCPUs (Intel Xeon).", "PBEsol+U single point, 2 runs (22 atoms, 4 k-points, spin-polarised): 58 s to 8.7 min each on 4 vCPUs (Intel Xeon).", "PBEsol+U search for the lowest filling of the orbitals (22 atoms, 4 k-points, spin-polarised, light settings): 1.8 min on 16 vCPUs (Intel Xeon).", "r²SCAN+rVV10 single point with independent-particle optics, 2 runs (22 atoms, 54 k-points, spin-polarised): 7.4 min (1 k-point for the optics, 102 empty bands) and 81 min (207 empty bands, k·p interpolation between the k-points) on 16 vCPUs (Intel Xeon).", "Together these used 57 vCPU-hours."]}}